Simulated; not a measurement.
{"formula": "Y2CuGa", "space_group": "P2_1/m", "property": "plasma frequency and Fermi velocity", "method": {"name": "r²SCAN", "program": "The DFT code and BoltzTraP2 26.3.1", "known_error": "In our tests on 28 metals, its plasma frequencies missed the measured ones by 13% in the median and were mostly too high, most of all in the magnets Fe and FeSn, at 1.7 and 2.6 times the measured."}, "notes": ["BoltzTraP2 interpolated the bands from 2255 irreducible k-points. The sums over the Fermi surface are at 300 K, without spin–orbit coupling. The plasma frequency is Drude's, unscreened. All electrons are taken to have one mean free path λ, which isn't calculated. Correlations that make electrons heavier are left out.", "These are the figures of the magnetic order that is given, and can change much with that order."], "caution": "The crystal's structure or ground state is in some doubt; see the notes after the results.", "values": {"plasma_frequency_eV": 2.23, "rms_fermi_velocity_1e5_m_per_s": 2.78, "resistivity_times_mean_free_path_1e-16_ohm_m2": 30.4, "lowest_plasma_frequency_eV": 1.81, "highest_plasma_frequency_eV": 2.45, "resistivity_times_mean_free_path_along_best_axis_1e-16_ohm_m2": 25.6, "resistivity_times_mean_free_path_along_worst_axis_1e-16_ohm_m2": 43.1, "spin_polarisation_of_current_percent": 11}, "structure": {"cell": {"a": 5.873, "b": 4.279, "c": 7.705, "beta": 109.53}, "sites": [["Y", "2e", 0.2161, 0.25, 0.4388], ["Y", "2e", 0.2187, 0.25, 0.918], ["Cu", "2e", 0.6275, 0.25, 0.2844], ["Ga", "2e", 0.6578, 0.25, 0.7884]], "relaxed_in": "r²SCAN", "starting_structure": "a calculated one from the Alexandria database"}, "ground_state": {"method": "r²SCAN", "program": "dft", "energy_above_hull_meV_per_atom": 29, "magnetic_order": "ferromagnetic", "kind_of_order_is_decided_in_this_method": false}, "notes_on_the_results": {"notes": ["The plasma frequency is 2.45 eV at 2° from c, 2.37 along b and 1.81 at 2° from the normal to the bc plane, with a root mean square of 2.23.", "The resistivity times λ is 25.6 × 10⁻¹⁶ Ω m² at 2° from c, 27.4 along b and 43.1 at 2° from the normal to the bc plane, with a harmonic mean of 30.4.", "The mean plasma frequency is 1.67 eV for the majority spin and 1.48 eV for the minority spin, which add in squares. In these sums the two spins have 0.38 and 0.18 states per eV and atom, with root-mean-square velocities of 2.52 and 3.26 × 10⁵ m/s. With one relaxation time, the current's spin polarisation is 11%, in favour of the majority spin.", "The remaining notes are on the crystal's structure and ground state.", "DFT often gives a metal weak moments that the real one lacks, so this one's may not be real."]}, "run_times": {"this_property": ["r²SCAN single point with band energies, 10 runs (8 atoms, 490 k-points, spin-polarised): from 28 s (bands at 426 k-points) to 1.7 min (bands at 320 k-points) on 16 vCPUs, summing to 8.6 min.", "BoltzTraP2, band interpolation and Boltzmann transport, 4 runs (8 atoms): from 5 s (17 bands, 124 irreducible k-points) to 32 s (18 bands, 2,255 irreducible k-points) on 4 vCPUs (AMD EPYC), summing to 51 s.", "Together these used 2.3 vCPU-hours."]}}